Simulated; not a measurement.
{"layers_of": "CH", "formula": "CH", "series": "Only the coverage changes.", "face": "IrSi(011)", "about": "Part of a network of reactions for the thermal atomic layer deposition of IrSi on itself. The slab was cut from the crystal at rev-vdW-DF2's lattice (a = 5.556, b = 3.295, c = 6.265 Å), and is 7.4 Å thick, with its lowest 50% of atoms held and Si outermost. In rev-vdW-DF2 it had the lowest surface energy, by only 1 to 3%, of 38 endings of 9 low-index faces that aren't polar, each in its smallest cell, at chemical potentials midway between those of the film's equilibria with its two neighbouring solids. In rev-vdW-DF2's tests of this slab with Cl, CO and an adatom, a finer k-mesh than the energies' moved an energy of adsorption by up to 0.03 eV (1.6%), and more held layers by 0.07 eV (4.1%), where the percentages are of those energies' mean size.", "method": "Plane-wave PAW DFT in our DFT code. rev-vdW-DF2 made the structures and vibrations, from starts that learned potentials proposed, and r²SCAN+rVV10, optB88-vdW and RPBE are single points on those structures. optB88-vdW is close kin to rev-vdW-DF2, so their agreement shows little. RPBE has no dispersion, so it binds large fragments too weakly, to the slab and to each other. A star marks what is adsorbed. Energies are electronic, with no zero-point energy unless they say so. PET-MAD ran with D3 dispersion. The slab is Ir48Si48, with its lowest 48 atoms held, in a cell of 1.57 nm² by 22.5 Å, with a dipole correction. Its k-mesh is 2×2 shifted for structures and 2×2 shifted for energies, which are extrapolated from a Gaussian smearing of 0.2 eV. Each energy had a search for lower electronic states. rev-vdW-DF2's also tested for a magnet, and the other methods have spin only where it found one. Each layer is the lowest that was found with every copy whole and touching the slab, and with no atom of the slab over about 1.8 Å from its site. It has to repeat with the cell, so an order that doesn't fit is missed. Copies may not come within bonding distance, of about 1.25 single bonds, except by metal, Si or B atoms, or as bare P. Nothing here tests a layer against breaking up, or against a compound of the film.", "known_errors": ["Against 9 binding energies of H, O and small molecules on Ru, Rh and Ir, derived from measurements, the mean absolute error was 0.33 eV (29% of the mean size) in rev-vdW-DF2, 0.49 (43%) in r²SCAN+rVV10, 0.33 (29%) in optB88-vdW and 0.29 (25%) in RPBE. In rev-vdW-DF2, all of them were too strong. RPBE's error is mostly that of NH₃ and two alkanes, which it binds too weakly or not at all. In rev-vdW-DF2, 7 differences between them of over 0.2 eV (0.61 on average) were 25% off, and 100% had the right sign. So rev-vdW-DF2 missed our pass mark (0.2 eV and 25%, with differences under 50% off and 85% right in sign). Trends between faces are barely tested. No measured case had a halogen, a precursor or a large ligand, or was on Mo or a compound.", "Against the 7 densest layers seen in vacuum on Ru and Rh, the mean absolute error was 0.10 of a layer (17% of the mean size) in rev-vdW-DF2, 0.14 (23%) in r²SCAN+rVV10, 0.10 (17%) in optB88-vdW and 0.08 (14%) in RPBE. Ours end where one more molecule binds by under 30 kT, partly at assumed temperatures, and Cl's and Br's were 56% and 31% too dense in rev-vdW-DF2, though slow sticking may limit the measured ones. Against 2 measured falls of binding with coverage on Ru, the mean absolute error was 0.18 eV (41% of the mean size) in rev-vdW-DF2, 0.15 (34%) in r²SCAN+rVV10, 0.18 (40%) in optB88-vdW and 0.07 (16%) in RPBE. So rev-vdW-DF2 met our pass mark (20% in the layers, and 0.2 eV and 50% in the falls). No measured case was of a large ligand, or on Mo or a compound.", "For 42 random fragments and faces, a search twice as long from another seed differed by 0.010 eV a copy on average over 216 counts (4% of their mean change with coverage), and 0.24 at worst, where no atom of the slab had moved by over 0.8 Å. Where one had, it was 0.037 eV a copy on average over 69 counts (11% of their mean change with coverage), and 0.23 at worst.", "In 54 random cases with no spin in the narrower cells, VASP's r²SCAN+rVV10 gave the changes in a copy's mean energy with coverage within 0.011 eV of this program's on average (2.4% of their mean size), and 0.05 eV at worst."], "search": "At each count the learned potential PET-MAD began 80 to 112 relaxations, of ordered and random arrangements and of changes to the lowest. Another learned potential also ranked the lowest, with short anneals. DFT relaxed up to 4 of each count, and a lower one may exist.", "reaction": "CH4(g) → CH* + 1.5 H2(g)", "how_to_read": "A further copy's energy is the mean for those added since the row before. Structures have z from the clean slab's highest atom. Distances between copies leave out H. Only the last listed copy vibrates, with everything else still, and it needn't be a typical one.", "clean_face_in_rev-vdW-DF2": {"sides_Å": [[13.18, 0.0], [-5.57, 11.94]], "repeats_of_its_smallest_cell": 4, "work_function_eV": 4.95, "highest_atoms_Å": "Si 3.93 8.14 -1.54; Si -0.75 11.13 -1.54; Si 8.62 5.16 -1.54; Si 0.13 2.17 -1.54; Si 5.28 11.49 -1.54; Si 6.16 2.53 -1.54; Si -3.21 8.50 -1.54; Si 1.47 5.52 -1.54; Ir 6.87 0.32 -0.82; Ir 2.18 3.30 -0.82; Ir 5.99 9.27 -0.82; Ir -2.50 6.29 -0.82; Ir 1.63 7.85 -0.82; Ir -3.06 10.84 -0.82; Ir 6.31 4.87 -0.82; Ir 11.00 1.88 -0.82; Ir 7.51 11.87 -0.60; Ir 8.39 2.92 -0.60; Ir -0.98 8.88 -0.60; Ir 3.71 5.90 -0.60; Ir 3.34 10.33 -0.60; Ir 4.22 1.38 -0.60; Ir 8.02 7.35 -0.60; Ir -0.47 4.36 -0.60; Si 1.00 10.04 0.00; Si 1.89 1.09 0.00; Si 5.69 7.06 0.00; Si 10.38 4.07 0.00; Si 9.12 0.68 0.00; Si 4.43 3.66 0.00; Si 8.24 9.63 0.00; Si -0.25 6.65 0.00"}, "layers": [{"copies": 1, "per_nm²": 0.6, "each_further_copy_eV": {"rev-vdW-DF2": 1.84, "r²SCAN+rVV10": 1.93, "optB88-vdW": 1.89, "RPBE": 2.24, "range": "0.40 eV, 20% of their mean size (0.09 eV without RPBE)", "signs": "agree"}, "in_rev-vdW-DF2": {"copies_by_their_bonds": {"C to 2 Ir and 1 Si": 1}, "bonds_to_the_slab_Å": {"C–Ir": "2.07 to 2.15", "C–Si": "1.82"}, "mean_bader_charge_e": -0.93, "work_function_eV": 4.88, "largest_move_of_a_slab_atom_Å": 0.44, "the_last_copy's_wavenumbers_cm-1": "377 479 638 678 797 3053", "structure_Å": "C 3.07 4.28 0.73; H 2.56 4.63 1.63"}}, {"copies": 4, "per_nm²": 2.5, "mean_of_all_copies_eV": {"rev-vdW-DF2": 1.74, "r²SCAN+rVV10": 1.85, "optB88-vdW": 1.77, "RPBE": 2.12}, "in_rev-vdW-DF2": {"copies_by_their_bonds": {"C to 2 Ir and 1 Si": 4}, "bonds_to_the_slab_Å": {"C–Ir": "2.07 to 2.17", "C–Si": "1.82 to 1.86"}, "to_the_nearest_other_copy_Å": "3.33 to 4.88", "mean_bader_charge_e": -0.95, "work_function_eV": 4.67, "largest_move_of_a_slab_atom_Å": 0.98, "the_last_copy's_wavenumbers_cm-1": "392 488 627 702 873 2953", "structure_Å": "C 11.47 3.06 0.72; H 12.02 2.74 1.61; C -0.08 12.05 0.91; H 0.28 12.55 1.81; C 6.81 10.20 0.73; H 6.28 10.52 1.63; C 1.80 9.31 0.65; H 2.32 9.03 1.58"}}, {"copies": 8, "per_nm²": 5.1, "mean_of_all_copies_eV": {"rev-vdW-DF2": 1.74, "r²SCAN+rVV10": 1.84, "optB88-vdW": 1.78, "RPBE": 2.14}, "in_rev-vdW-DF2": {"copies_by_their_bonds": {"C to 2 Ir and 1 Si": 7, "C to 1 Ir and 2 Si": 1}, "bonds_to_the_slab_Å": {"C–Ir": "2.09 to 2.28", "C–Si": "1.80 to 1.87"}, "to_the_nearest_other_copy_Å": "2.73 to 4.16", "mean_bader_charge_e": -1.03, "work_function_eV": 4.43, "largest_move_of_a_slab_atom_Å": 1.27, "the_last_copy_is_bonded": "C to 2 Ir and 1 Si", "the_last_copy's_wavenumbers_cm-1": "337 451 652 687 799 3076", "structure_Å": "C 9.40 1.37 0.67; H 9.60 1.81 1.66; C 11.51 3.11 0.78; H 11.99 2.74 1.69; C -2.67 11.94 0.73; H -2.15 11.62 1.64; C 1.09 11.34 1.11; H 0.37 11.84 1.76; C -1.66 7.12 0.78; H -2.16 7.42 1.71; C 3.02 4.09 0.74; H 2.52 4.43 1.65; C 6.74 10.11 0.72; H 6.21 10.42 1.63; C 6.72 5.95 0.73; H 7.23 5.65 1.65"}}, {"copies": 12, "per_nm²": 7.6, "mean_of_all_copies_eV": {"rev-vdW-DF2": 1.69, "r²SCAN+rVV10": 1.81, "optB88-vdW": 1.7, "RPBE": 2.09}, "in_rev-vdW-DF2": {"copies_by_their_bonds": {"C to 2 Ir and 1 Si": 10, "C to 1 Ir and 2 Si": 2}, "bonds_to_the_slab_Å": {"C–Ir": "2.06 to 2.25", "C–Si": "1.81 to 1.87"}, "to_the_nearest_other_copy_Å": "2.74 to 3.37", "mean_bader_charge_e": -1.05, "work_function_eV": 4.26, "largest_move_of_a_slab_atom_Å": 1.28, "the_last_copy_is_bonded": "C to 2 Ir and 1 Si", "the_last_copy's_wavenumbers_cm-1": "360 543 637 821 940 3007", "structure_Å": "C 6.63 10.04 0.67; H 6.06 10.34 1.56; C 9.32 1.45 0.81; H 9.36 1.90 1.82; C 3.71 2.63 0.84; H 3.51 2.24 1.85; C 11.15 3.50 0.82; H 11.62 3.41 1.81; C -1.28 7.03 0.70; H -1.71 7.30 1.68; C 2.00 8.79 0.63; H 2.63 8.46 1.47; C 0.95 11.62 1.12; H 0.30 12.29 1.69; C 0.76 4.39 0.96; H 0.44 3.97 1.92; C 12.47 0.92 0.94; H 12.08 0.44 1.86; C -3.03 11.98 0.71; H -2.52 11.65 1.63; C 4.41 5.90 1.20; H 3.70 6.31 1.92; C 9.13 6.08 0.89; H 9.45 6.59 1.81"}}, {"copies": 16, "per_nm²": 10.2, "mean_of_all_copies_eV": {"rev-vdW-DF2": 1.8, "r²SCAN+rVV10": 1.91, "optB88-vdW": 1.81, "RPBE": 2.23}, "in_rev-vdW-DF2": {"copies_by_their_bonds": {"C to 2 Ir and 1 Si": 10, "C to 1 Ir and 2 Si": 4, "C to 2 Ir and 2 Si": 2}, "bonds_to_the_slab_Å": {"C–Ir": "2.04 to 2.36", "C–Si": "1.80 to 2.16"}, "to_the_nearest_other_copy_Å": "2.77 to 3.16", "mean_bader_charge_e": -1.14, "work_function_eV": 4.25, "largest_move_of_a_slab_atom_Å": 1.36, "the_last_copy_is_bonded": "C to 2 Ir and 2 Si", "the_last_copy's_wavenumbers_cm-1": "286 463 716 867 907 3102", "structure_Å": "C -2.83 9.39 0.71; H -2.46 9.91 1.61; C 7.84 0.71 0.65; H 7.23 0.79 1.57; C 3.14 3.73 0.64; H 2.55 3.89 1.56; C 6.39 3.23 0.81; H 6.75 3.66 1.76; C 0.83 1.39 0.37; H 0.36 1.93 1.20; C 5.07 5.72 0.76; H 5.01 5.24 1.75; C -1.30 6.94 0.67; H -1.87 7.04 1.60; C 7.19 9.92 0.69; H 6.62 9.98 1.63; C 3.17 9.85 1.26; H 3.83 9.10 1.71; C -0.76 4.25 1.44; H -0.34 3.44 2.05; C 9.68 2.78 0.80; H 9.68 2.28 1.78; C 11.07 0.32 0.81; H 11.39 0.81 1.75; C 1.87 6.33 0.68; H 2.28 6.82 1.58; C 7.82 7.19 1.39; H 8.28 6.36 1.94; C 3.93 0.98 1.36; H 4.56 0.26 1.88; C 0.05 10.27 0.29; H -0.42 10.77 1.13"}}, {"copies": 17, "per_nm²": 10.8, "mean_of_all_copies_eV": {"rev-vdW-DF2": 1.88, "r²SCAN+rVV10": 2.0, "optB88-vdW": 1.89, "RPBE": 2.32}, "in_rev-vdW-DF2": {"copies_by_their_bonds": {"C to 2 Ir and 1 Si": 10, "C to 1 Ir and 2 Si": 4, "C to 2 Ir and 2 Si": 3}, "bonds_to_the_slab_Å": {"C–Ir": "2.04 to 2.49", "C–Si": "1.80 to 2.15"}, "to_the_nearest_other_copy_Å": "2.51 to 3.18", "mean_bader_charge_e": -1.15, "work_function_eV": 4.22, "largest_move_of_a_slab_atom_Å": 1.34, "the_last_copy_is_bonded": "C to 1 Ir and 2 Si", "the_last_copy's_wavenumbers_cm-1": "325 584 678 792 926 3055", "structure_Å": "C 3.25 10.12 1.42; H 3.90 9.38 1.89; C 7.98 0.95 0.72; H 7.36 0.95 1.63; C 9.33 4.44 0.40; H 8.90 5.00 1.23; C -2.80 9.42 0.83; H -2.55 10.02 1.73; C 6.38 3.36 0.87; H 6.68 3.85 1.81; C 3.13 3.71 0.63; H 2.53 3.81 1.56; C 3.91 1.04 1.42; H 4.50 0.33 2.00; C 7.73 7.28 1.47; H 8.14 6.46 2.08; C 1.74 6.06 0.78; H 2.13 6.40 1.75; C 0.28 10.74 0.19; H -0.35 11.21 0.95; C 4.98 5.80 0.79; H 4.94 5.30 1.78; C -1.57 6.75 0.60; H -2.18 6.82 1.52; C 0.50 8.22 1.12; H 0.40 7.55 1.98; C 7.19 9.94 0.67; H 6.62 10.05 1.61; C 0.87 1.32 0.27; H 0.39 1.82 1.11; C 11.16 0.45 0.69; H 11.53 0.96 1.59; C -0.80 3.96 1.33; H -0.16 3.26 1.86"}}, {"copies": 18, "per_nm²": 11.4, "mean_of_all_copies_eV": {"rev-vdW-DF2": 1.94, "r²SCAN+rVV10": 2.07, "optB88-vdW": 1.95, "RPBE": 2.37}, "in_rev-vdW-DF2": {"copies_by_their_bonds": {"C to 2 Ir and 1 Si": 12, "C to 1 Ir and 2 Si": 4, "C to 2 Ir and 2 Si": 2}, "bonds_to_the_slab_Å": {"C–Ir": "2.03 to 2.39", "C–Si": "1.80 to 2.18"}, "to_the_nearest_other_copy_Å": "2.47 to 3.13", "mean_bader_charge_e": -1.11, "work_function_eV": 4.18, "largest_move_of_a_slab_atom_Å": 1.33, "the_last_copy_is_bonded": "C to 2 Ir and 2 Si", "the_last_copy's_wavenumbers_cm-1": "328 460 699 868 893 3074", "structure_Å": "C -0.83 4.23 1.47; H -0.49 3.38 2.07; C 11.16 0.51 0.92; H 11.52 1.08 1.79; C 3.15 3.78 0.61; H 2.57 3.91 1.54; C 7.34 10.03 0.61; H 6.81 10.10 1.57; C 3.89 1.10 1.44; H 4.50 0.39 2.01; C 9.64 2.88 0.78; H 9.61 2.40 1.77; C -2.76 9.42 0.83; H -2.51 10.00 1.73; C 1.92 6.15 0.78; H 2.34 6.59 1.70; C 0.05 10.68 0.20; H -0.60 11.17 0.92; C 4.88 8.93 0.75; H 5.17 9.59 1.57; C -1.39 6.84 0.65; H -1.93 6.97 1.60; C 5.13 5.74 0.66; H 5.09 5.25 1.64; C 7.83 0.92 0.64; H 7.19 1.03 1.54; C 6.40 3.32 0.75; H 6.76 3.80 1.67; C 0.60 8.26 1.01; H 0.49 7.64 1.91; C 7.69 7.34 1.40; H 8.09 6.47 1.94; C 2.95 10.41 1.78; H 3.41 9.69 2.46; C 0.89 1.51 0.35; H 0.44 2.06 1.19"}}, {"copies": 19, "per_nm²": 12.1, "mean_of_all_copies_eV": {"rev-vdW-DF2": 1.99, "r²SCAN+rVV10": 2.12, "optB88-vdW": 1.99, "RPBE": 2.42}, "in_rev-vdW-DF2": {"copies_by_their_bonds": {"C to 2 Ir and 1 Si": 12, "C to 1 Ir and 2 Si": 4, "C to 2 Ir and 2 Si": 3}, "bonds_to_the_slab_Å": {"C–Ir": "1.97 to 2.46", "C–Si": "1.80 to 2.17"}, "to_the_nearest_other_copy_Å": "2.47 to 3.12", "mean_bader_charge_e": -1.11, "work_function_eV": 4.1, "largest_move_of_a_slab_atom_Å": 1.29, "the_last_copy_is_bonded": "C to 2 Ir and 1 Si", "the_last_copy's_wavenumbers_cm-1": "438 591 726 925 970 2919", "structure_Å": "C 9.34 4.97 0.27; H 8.77 5.44 1.08; C -0.75 4.27 1.53; H -0.24 3.50 2.11; C 6.44 3.53 0.93; H 6.68 4.10 1.85; C 2.99 10.45 1.77; H 3.51 9.74 2.43; C 0.91 1.53 0.38; H 0.41 2.09 1.18; C 5.02 9.21 0.69; H 5.46 9.93 1.40; C -1.45 6.88 0.61; H -2.02 6.96 1.55; C -4.78 10.63 0.81; H -4.46 11.11 1.77; C 7.59 7.62 1.48; H 7.93 6.75 2.06; C 0.12 10.78 0.22; H -0.54 11.26 0.95; C 3.99 1.23 1.58; H 4.57 0.51 2.16; C 5.09 5.92 0.69; H 5.04 5.45 1.69; C 3.19 3.84 0.65; H 2.60 3.95 1.57; C -2.56 9.36 0.96; H -2.31 9.96 1.85; C 1.88 6.18 0.77; H 2.29 6.61 1.70; C 0.62 8.30 1.01; H 0.48 7.68 1.90; C 5.67 12.35 0.91; H 6.05 12.91 1.78; C 7.82 1.02 0.70; H 7.20 1.08 1.60; C 9.80 2.47 1.02; H 9.74 1.91 1.96"}}, {"copies": 20, "per_nm²": 12.7, "mean_of_all_copies_eV": {"rev-vdW-DF2": 2.08, "r²SCAN+rVV10": 2.21, "optB88-vdW": 2.08, "RPBE": 2.51}, "in_rev-vdW-DF2": {"copies_by_their_bonds": {"C to 2 Ir and 1 Si": 11, "C to 1 Ir and 2 Si": 4, "C to 2 Ir and 2 Si": 3, "C to 3 Ir and 1 Si": 1, "C to 1 Ir and 1 Si": 1}, "bonds_to_the_slab_Å": {"C–Ir": "1.90 to 2.49", "C–Si": "1.79 to 2.16"}, "to_the_nearest_other_copy_Å": "2.45 to 2.91", "mean_bader_charge_e": -1.09, "work_function_eV": 4.02, "largest_move_of_a_slab_atom_Å": 1.4, "the_last_copy_is_bonded": "C to 1 Ir and 2 Si", "the_last_copy's_wavenumbers_cm-1": "334 605 727 803 932 3046", "structure_Å": "C 3.34 7.86 0.10; H 3.55 7.96 1.16; C 7.82 0.96 0.61; H 7.24 1.01 1.55; C 11.26 0.32 0.86; H 11.59 0.86 1.77; C 0.55 8.34 1.10; H 0.39 7.73 1.99; C 0.10 10.80 0.23; H -0.57 11.28 0.94; C 1.78 6.13 0.95; H 2.11 6.61 1.88; C 9.77 2.38 1.04; H 9.68 1.76 1.95; C 5.22 5.81 0.89; H 5.16 5.24 1.83; C -4.76 10.59 0.82; H -4.45 11.10 1.77; C 3.98 1.25 1.61; H 4.56 0.53 2.19; C 8.00 7.41 1.70; H 8.54 6.62 2.23; C -2.51 9.41 0.98; H -2.25 10.02 1.86; C 6.49 3.47 0.93; H 6.76 3.99 1.87; C -0.78 4.20 1.57; H -0.22 3.46 2.15; C 9.46 4.90 0.23; H 8.86 5.37 1.01; C 3.23 3.86 0.66; H 2.62 3.91 1.58; C -1.48 6.88 0.66; H -2.06 6.99 1.59; C 0.90 1.53 0.39; H 0.39 2.07 1.18; C 5.80 9.06 0.89; H 5.61 9.84 1.63; C 3.09 10.39 1.58; H 3.66 9.68 2.19"}}], "denser_layers": "With 21 copies PET-MAD's relaxations left no such layer: two copies came within bonding distance (32 starts). DFT didn't try that count. So the last row is where the search ended, and a real layer may saturate before or after it.", "unevenness": "In rev-vdW-DF2 these counts lie above patches of a thinner and a denser layer: 4 (0.19 eV a cell), 8 (0.42 eV a cell). Either the copies gather into islands, or the denser layer rebuilds the face, or the cell or the search missed a lower arrangement.", "doubts": ["Some of these results are doubtful; see the notes after them."], "notes_on_the_results": {"doubts": ["With 4, 8, 12, 16, 17, 18, 19, 20 in the cell, atoms of the slab move by up to 1.4 Å, which the listed structures don't show. So those energies include a lifting of atoms or a rebuilding of the face, which wasn't searched for itself. They can lie several eV a cell above the lowest, so no further copy's energy is listed between such a row and the next."]}, "run_times": ["a search for a fragment's layers with the learned potential PET-MAD (144 atoms): 4,044 s on 16 vCPUs (AMD EPYC).", "anneals by molecular dynamics, and relaxations with a learned potential, and not DFT, 9 runs (98 to 136 atoms): 96 to 143 s each on one shared H100.", "relaxations with a learned potential, and not DFT, 9 runs (98 to 136 atoms): 1 s each on one shared H100.", "rev-vdW-DF2 relaxation of a slab in our DFT code, 34 runs (96 to 136 atoms): 55 to 296 s each on 16 vCPUs (AMD EPYC).", "rev-vdW-DF2 single point on a slab in our DFT code, with a search for lower electronic states, 11 runs (96 to 136 atoms): 24 to 489 s each on 16 vCPUs (AMD EPYC, Intel Xeon).", "r²SCAN+rVV10 single point on a slab in our DFT code, with a search for lower electronic states, 10 runs (96 to 136 atoms): 126 to 274 s each on 16 vCPUs (AMD EPYC, Intel Xeon).", "optB88-vdW single point on a slab in our DFT code, with a search for lower electronic states, 10 runs (96 to 136 atoms): 24 to 74 s each on 16 vCPUs (AMD EPYC).", "RPBE single point on a slab in our DFT code, with a search for lower electronic states, 10 runs (96 to 136 atoms): 22 to 56 s each on 16 vCPUs (AMD EPYC).", "rev-vdW-DF2 force constants of an adsorbate by finite differences in our DFT code, 9 runs (98 to 136 atoms): 279 to 511 s each on 16 vCPUs (AMD EPYC)."]}